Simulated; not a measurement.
{"formula": "MgFe2RuC", "space_group": "P4/mmm", "property": "magnetocrystalline anisotropy and orbital moments", "method": {"name": "r²SCAN with spin–orbit coupling, in the projected form, by second variation, summed by tetrahedra, without the spins' canting", "program": "dft", "known_error": "On 20 ferromagnetic metals in our tests, given their measured structures and orders, it had the measured easy direction for 16 and the anisotropy constant within a factor of two for 10, but another order can reverse its sign. r²SCAN has no unique form for spins that can tilt. On 60 random magnets with small cells, in the DFT code but with smearing, older PAW data and coarser k-meshes, the spin–orbit part in its multicollinear form, which we trust less, differed from the projected form's by a median of 21%, and had the other sign for 6."}, "notes": ["In the calculated order, spins are opposed in half of the Fe–Fe pairs at 2.75 Å and in all at 3.89 Å. The real crystal's pattern can be another.", "The anisotropy is for 0 K, and includes the dipolar energy. We haven't tested the orbital moments against measurements.", "The remaining notes are on the crystal's structure and ground state.", "r²SCAN puts the magnetic metals Cr, Fe and Co too low in energy beside many of their compounds, so one that has been made can seem unstable, most of all where that element is among its competing phases.", "r²SCAN can give a metal moments that are too large, or that the real one lacks, and can choose the wrong order."], "caution": "The crystal's structure or ground state is in some doubt; see the notes after the results.", "values": {"anisotropy_constant_MJ_per_m3": 2.97, "anisotropy_energy_meV_per_magnetic_atom": 0.57, "easy_axis": "c", "hard_axis": "[110]", "direction_is_clear_of_the_k_point_error": true, "orbital_moments_μB": {"spins along c": {"Fe": 0.073}, "spins along [1 −1 0]": {"Fe": 0.05}}}, "structure": {"cell": {"a": 3.889, "c": 4.05}, "sites": [["Mg", "1a", 0, 0, 0], ["Fe", "2e", 0, 0.5, 0.5], ["Ru", "1c", 0.5, 0.5, 0], ["C", "1d", 0.5, 0.5, 0.5]], "relaxed_in": "r²SCAN", "starting_structure": "a calculated one from the Alexandria database"}, "ground_state": {"method": "r²SCAN", "program": "dft", "energy_above_hull_meV_per_atom": 116, "magnetic_order": "antiferromagnetic"}, "notes_on_the_results": {"notes": ["Spin–orbit coupling is added to the collinear state by second variation. In r²SCAN the spin moments within atomic spheres are Fe ±2.37 μB.", "The easiest direction is c. Spins along [1 −1 0] cost 0.57 meV per magnetic atom more, and along [110], the hardest, 0.67. The barrier between the first two is K = 2.97 MJ/m³, to within about 0.04 from the k-points and how they are summed. The order has less symmetry than the crystal, and these directions are for one of its domains.", "In meV per magnetic atom, the energy along [1 −1 0] less that along c is made of +0.58 from spin–orbit coupling in second variation with smearing, +0.02 from removing the smearing and −0.03 from the dipolar fields between the atoms (without a sample's shape). Half the change in each element's spin–orbit energy is Mg +0.00, Fe +0.30, Ru +0.27, C +0.00. That splits what two elements cause together equally between them, and would add up to the first part if second order were exact.", "Orbital moments are means over a site's atoms, projected on orthogonalised (Löwdin) atomic orbitals, in second variation, and positive where parallel to the atom's spin.", "The dipolar part is summed over the spin density of the run without spin–orbit coupling. It leaves out each atom's field on itself, taking an atom to be all the points that lie nearest to it. With touching spheres as the atoms, it would be −0.02 meV per magnetic atom, in place of −0.03.", "In its projected form, r²SCAN sees the spin density only along the direction that is being tested, so a tilt of the spins away from that direction has no exchange field. Symmetry lets the spins cant when they lie along some of these directions. The projected form leaves out the energy of that canting, which can exceed the whole anisotropy, and reverse its sign.", "The finest k-mesh has 3,528 points. The directions' energies are summed on it by tetrahedra, which have no smearing but converge more slowly with the k-mesh. The density, the spin and orbital moments and the elements' shares have a Gaussian smearing of 0.1 eV. The PAW data and the cutoff, of 561 eV, are the defaults of the DFT code.", "The remaining notes are on the crystal's structure and ground state.", "In its magnetic order, a distortion strains the crystal by up to 1.3%, which is averaged out in the structure that is given."]}, "run_times": {"this_property": ["r²SCAN single point (10 atoms, 441 k-points, spin-polarised): 44 s on 4 vCPUs (Intel Xeon).", "NumPy and SciPy, dipolar sum over the spin density: 6 s on 4 vCPUs (Intel Xeon).", "r²SCAN single point with force-theorem magnetic anisotropy, continued from the converged state (10 atoms, 441 k-points, 3,528-point k-mesh for the non-self-consistent bands, spin-polarised): 6.3 min on 4 vCPUs (Intel Xeon).", "Together these used 28 vCPU-minutes."]}}